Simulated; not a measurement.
{"series": "Pb on C's site in different crystals, at a charge of 0, as a scatterer of heat", "what_changes": "the host, in order of its own conductivity", "about": "These values are gathered from the members' own records, and the series may have further members that aren't given here. A pair of members is compared in the methods that have both. The methods disagree on it if two put it in opposite orders, each by more than any stated margin, and it's otherwise too close to tell if one is within that margin. Signs are counted likewise. A percentage is null where the mean size is within the margin. Agreement between methods doesn't show that they're right.", "quantities": [{"quantity": "the thermal resistivity that 1e20 defects per cm³ add at 300 K, in m K/kW", "methods_and_checks": ["Each value is from VASP's force constants in that method, our T-matrix for one defect, and phono3py's Boltzmann equation, with our own sum over the three lowest branches. HSE06 and PBEsol take part of their force constants from r²SCAN, so the three aren't independent. Scattering by free carriers is left out, and for dopants that give them the measured added resistivity is typically four times r²SCAN's. For other impurities r²SCAN's is typically off by a factor of 1.6, either way. Both missed our pass mark of 1.5. Defects nearly always lower the conductivity, so the tally of signs says little here."], "members": [{"member": "4H-SiC", "note": "It's at 2b (0.3333, 0.6667, 0.4381).", "r²SCAN": 6.37, "HSE06": 6.28, "PBEsol": 6.56}, {"member": "3C-SiC", "r²SCAN": 5.41, "HSE06": 5.33, "PBEsol": 5.61}], "agreement": {"all methods": {"on_each_member's_sign": {"agree": 2, "disagree": 0}, "on_each_pair's_order": {"agree": 1, "disagree": 0}}, "HSE06 against r²SCAN": {"on_each_member's_sign": {"agree": 2, "disagree": 0}, "on_each_pair's_order": {"agree": 1, "disagree": 0}, "mean_difference": -0.085, "mean_absolute_difference_as_percent_of_the_mean_size": 1.4, "mean_absolute_difference_in_changes_between_members_as_percent_of_their_mean_size": 1.0}, "PBEsol against r²SCAN": {"on_each_member's_sign": {"agree": 2, "disagree": 0}, "on_each_pair's_order": {"agree": 1, "disagree": 0}, "mean_difference": 0.195, "mean_absolute_difference_as_percent_of_the_mean_size": 3.3, "mean_absolute_difference_in_changes_between_members_as_percent_of_their_mean_size": 1.0}}}, {"quantity": "the fall in the conductivity, as a mean over directions, at 300 K with 1e20 defects per cm³, in per cent", "methods_and_checks": ["Each value is from VASP's force constants in that method, our T-matrix for one defect, and phono3py's Boltzmann equation, with our own sum over the three lowest branches. HSE06 and PBEsol take part of their force constants from r²SCAN, so the three aren't independent. Scattering by free carriers is left out, and for dopants that give them the measured added resistivity is typically four times r²SCAN's. For other impurities r²SCAN's is typically off by a factor of 1.6, either way. Both missed our pass mark of 1.5. Defects nearly always lower the conductivity, so the tally of signs says little here."], "members": [{"member": "4H-SiC", "note": "It's at 2b (0.3333, 0.6667, 0.4381).", "r²SCAN": 72.4, "HSE06": 74.0, "PBEsol": 73.1}, {"member": "3C-SiC", "r²SCAN": 72.1, "HSE06": 73.4, "PBEsol": 72.2}], "agreement": {"margin": 1.0, "all methods": {"on_each_member's_sign": {"agree": 2, "disagree": 0}, "on_each_pair's_order": {"agree": 0, "disagree": 0, "too_close_to_tell": 1}}, "HSE06 against r²SCAN": {"on_each_member's_sign": {"agree": 2, "disagree": 0}, "on_each_pair's_order": {"agree": 0, "disagree": 0, "too_close_to_tell": 1}, "mean_difference": 1.45, "mean_absolute_difference_as_percent_of_the_mean_size": 2.0, "mean_absolute_difference_in_changes_between_members_as_percent_of_their_mean_size": null}, "PBEsol against r²SCAN": {"on_each_member's_sign": {"agree": 2, "disagree": 0}, "on_each_pair's_order": {"agree": 0, "disagree": 0, "too_close_to_tell": 1}, "mean_difference": 0.4, "mean_absolute_difference_as_percent_of_the_mean_size": 0.6, "mean_absolute_difference_in_changes_between_members_as_percent_of_their_mean_size": null}}}, {"quantity": "the guest's mean stiffness against being moved alone, as a change in per cent from that of the atom that it replaces", "methods_and_checks": ["Each value is from VASP's force constants in that method, our T-matrix for one defect, and phono3py's Boltzmann equation, with our own sum over the three lowest branches. HSE06 and PBEsol take part of their force constants from r²SCAN, so the three aren't independent. Scattering by free carriers is left out, and for dopants that give them the measured added resistivity is typically four times r²SCAN's. For other impurities r²SCAN's is typically off by a factor of 1.6, either way. Both missed our pass mark of 1.5."], "members": [{"member": "4H-SiC", "note": "It's at 2b (0.3333, 0.6667, 0.4381).", "r²SCAN": 6.0, "HSE06": 3.0, "PBEsol": -1.0}, {"member": "3C-SiC", "r²SCAN": 2.0, "HSE06": 0.0, "PBEsol": -4.0}], "agreement": {"margin": 2.0, "all methods": {"on_each_member's_sign": {"agree": 0, "disagree": 0, "too_close_to_tell": 2}, "on_each_pair's_order": {"agree": 1, "disagree": 0}}, "HSE06 against r²SCAN": {"on_each_member's_sign": {"agree": 1, "disagree": 0, "too_close_to_tell": 1}, "on_each_pair's_order": {"agree": 1, "disagree": 0}, "mean_difference": -2.5, "mean_absolute_difference_as_percent_of_the_mean_size": 62.5, "mean_absolute_difference_in_changes_between_members_as_percent_of_their_mean_size": 25.0}, "PBEsol against r²SCAN": {"on_each_member's_sign": {"agree": 0, "disagree": 0, "too_close_to_tell": 2}, "on_each_pair's_order": {"agree": 1, "disagree": 0}, "mean_difference": -6.5, "mean_absolute_difference_as_percent_of_the_mean_size": 162.5, "mean_absolute_difference_in_changes_between_members_as_percent_of_their_mean_size": 25.0}}}]}